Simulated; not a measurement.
{"formula": "PrIr2Ge2", "space_group": "P4/nmm", "property": "electric field gradients and quadrupole couplings", "method": {"name": "r²SCAN", "program": "our DFT code", "known_error": "These runs use's own PAW data, which differ from the ground state's."}, "notes": ["The gradients are for atoms at rest. Vzz is the tensor's principal value of largest size. A coupling is the size of eQVzz/h, for the isotope's tabulated quadrupole moment Q (Stone, IAEA, INDC(NDS)-0833, 2021). A site's number counts its element's sites in the structure's order.", "Spin–orbit coupling is left out, which can move the gradients at and beside Ir. In our tests it moved some heavy elements' by next to nothing, and Bi's in Bi₂Se₃ by over half.", "In our tests on five metals of lanthanides with 4f in the core, each relaxed in both codes, our DFT code's and VASP's gradients at atoms other than the lanthanide and Pt differed by up to a quarter, and small ones and their asymmetries by more.", "Any hyperfine field from the 4f moments of Pr is left out.", "The remaining notes are on the crystal's structure and ground state.", "Pr is calculated as trivalent, with its 4f electrons held in the core, so their moment and levels are left out. Its PAW file is pslibrary's, regenerated with an added f projector that was set by agreement with VASP.", "The ground state's values with spin–orbit coupling are our DFT code's without it, plus the changes that VASP finds in r²SCAN, since our DFT code can't add it with our PAW files that hold 4f electrons in the core."], "caution": "Some of these results are doubtful; see the notes after them.", "structure": {"origin_choice": 2, "cell": {"a": 4.277, "c": 10.078}, "sites": [["Pr", "2c", 0.25, 0.25, 0.2552], ["Ir", "2a", 0.75, 0.25, 0], ["Ir", "2c", 0.25, 0.25, 0.6258], ["Ge", "2b", 0.75, 0.25, 0.5], ["Ge", "2c", 0.25, 0.25, 0.8693]], "relaxed_in": "r²SCAN", "starting_structure": "a calculated one from the Materials Project"}, "values": {"sites": {"Pr": {"Vzz_1e21_V_per_m2": null}, "Ir1": {"Vzz_1e21_V_per_m2": 6.24, "asymmetry": 0.0, "Vzz_axis": "along c", "isotope": "191Ir", "quadrupole_coupling_size_MHz": 123, "highest_NQR_line_MHz": 61.6}, "Ir2": {"Vzz_1e21_V_per_m2": -3.68, "asymmetry": 0.0, "Vzz_axis": "along c (towards a neighbouring Ge)", "isotope": "191Ir", "quadrupole_coupling_size_MHz": 72.5, "highest_NQR_line_MHz": 36.3}, "Ge1": {"Vzz_1e21_V_per_m2": -4.8, "asymmetry": 0.0, "isotope": "73Ge", "quadrupole_coupling_size_MHz": 22.8, "highest_NQR_line_MHz": 3.79}, "Ge2": {"Vzz_1e21_V_per_m2": -5.11, "asymmetry": 0.0, "isotope": "73Ge", "quadrupole_coupling_size_MHz": 24.2, "highest_NQR_line_MHz": 4.04}}}, "ground_state": {"method": "r²SCAN", "program": "our DFT code", "energy_above_hull_meV_per_atom": 0, "magnetic_order_without_4f_moments": "none"}, "notes_on_the_results": {"notes": ["In 10²¹ V/m², Vzz comes out as +4.01 (asymmetry 0.00) at Pr. That isn't given as a value, since the 4f electrons are frozen as a round shell, which leaves out their own gradient.", "By Löwdin's projections in our DFT code, Ir1's d orbitals hold 8.09 electrons, and dxy + dx²−y² − (dxz + dyz)/2 − dz² is −0.21, with z along the axis of Vzz; Ir2's d orbitals hold 8.13 electrons, and dxy + dx²−y² − (dxz + dyz)/2 − dz² is −0.05, with z along the axis of Vzz. These counts move charge from anions to cations, so they compare only between sites with like neighbours, and to about 0.03 electron. A positive imbalance makes Vzz more positive, but uneven p orbitals, which aren't counted, often outweigh it.", "The gradient at Ir1 and Ir2 is less sure than the known error says.", "At Ge1 and Ge2, a coarser mesh of k-points may change the gradient by up to a quarter, or by 0.04 × 10²¹ V/m² where it is small."]}, "run_times": {"this_property": ["Our DFT code, r²SCAN single point with electric field gradients (10 atoms, 2,250 k-points): 2.3 min on 4 vCPUs (Intel Xeon).", "Our DFT code, r²SCAN single point with electric field gradients on a coarser k-mesh as a check (10 atoms, 1,024 k-points): 27 s on 4 vCPUs (Intel Xeon).", "Our DFT code, r²SCAN single point (10 atoms, 486 k-points): 27 s on 4 vCPUs (AMD EPYC).", "Together these used 13 vCPU-minutes."]}}